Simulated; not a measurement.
{"step": "CH3OH* → CH3O* + H*", "covered_by": "cod*, 2 in the cell, or 1.3 a nm²", "abbreviations": {"cod": "1,5-cyclooctadiene, C8H12"}, "face": "Ru(0001)", "about": "Part of a network of reactions for the thermal atomic layer deposition of Ru on itself. The slab was cut from the crystal at rev-vdW-DF2's lattice (a = 2.711, c = 4.276 Å), and is 6.4 Å thick, with its lowest 50% of atoms held. In rev-vdW-DF2's tests of this slab with Cl, CO and an adatom, a finer k-mesh than the energies' moved an energy of adsorption by up to 0.01 eV (0.5%), a wider cell (where the site was the same) by 0.01 eV (0.6%), and more held layers by 0.07 eV (3.3%), where the percentages are of those energies' mean size.", "method": "Plane-wave PAW DFT in our DFT code. rev-vdW-DF2 made the structures and vibrations, from starts that learned potentials proposed, and r²SCAN+rVV10, optB88-vdW and RPBE are single points on those structures. optB88-vdW is close kin to rev-vdW-DF2, so their agreement shows little. RPBE has no dispersion, so it binds large fragments too weakly, to the slab and to each other. A star marks what is adsorbed. Energies are electronic, with no zero-point energy unless they say so. PET-MAD ran with D3 dispersion. The slab is Ru100, with its lowest 50 atoms held, in a cell of 1.59 nm² by 25 Å, with a dipole correction. Its k-mesh is 2×2 shifted for structures and 3×3 shifted for energies, which are extrapolated from a Gaussian smearing of 0.2 eV. Each energy had a search for lower electronic states. rev-vdW-DF2's also tested for a magnet, and the other methods have spin only where it found one. In a bond or a structure the slab's atoms are marked (s) and the layer's (l), and z is from the slab's highest atom under the layer alone. Atoms count as bonded within 1.22 times the sum of their covalent radii plus 0.1 Å, and hollows of different stacking aren't told apart. Wavenumbers are with the slab held still, so by the reduced mass the stretch of a bond to one of its atoms is too low, by up to about half where that atom is much the lighter. The layer is held still too, so the stretch of a heavy atom's bond to one of its light atoms can be several times too low. The layer's copies are spectators, and whatever the equation names is added to them. Every structure has that same count, which stay whole on the slab but are arranged anew, and its energy is taken against the layer alone, as its own search arranged it, which needn't be the lowest way. What is added can squeeze the spectators into the rest of a small cell, which can cost more than on a wide face at this coverage. Only a metal atom that is added, bare or in a complex, may bond to spectators, and not if one of its ligands is their like. Any other bond to one counts as another species, and so as another step. Whether such a layer would form, or last at a process's temperature, isn't tested here. Each reactant and product is at its lowest found, in a cell of its own with the whole layer.", "the_layer_alone_in_rev-vdW-DF2": {"copies_by_their_bonds": {"C to 2 Ru (×4); H to 1 Ru (×4)": 1, "C to 1 Ru (×4); H to 1 Ru (×2)": 1}}, "search": "The learned potential PET-MAD began 18 scans and 40 guesses with the bonds half made, tried tops in 64 further arrangements of the spectators, and refined the lowest. DFT tried 3 of its lowest paths, and a lower one may exist. Moves between sites, of the spectators too, are taken to be faster than the step.", "known_errors": ["Against 15 barriers of small molecules on Ru, Rh, Ir and NiAl, derived from measurements (three are those of functionals that match molecular beams, one of them RPBE), the mean absolute error was 0.41 eV (46% of the mean size) in rev-vdW-DF2, 0.50 (55%) in r²SCAN+rVV10, 0.35 (39%) in optB88-vdW and 0.16 (18%) in RPBE. On average rev-vdW-DF2 put the 7 from the gas 0.56 eV (77%) too low, the 5 splittings on the surface 0.29 eV (31%) too low and the 3 recombinations 0.28 eV (22%) too high. In rev-vdW-DF2, 29 differences between them of over 0.2 eV (0.87 on average) were 58% off, and 86% had the right sign. So rev-vdW-DF2 missed our pass mark (0.2 eV and 25%, with differences under 50% off and 85% right in sign). RPBE met it. Trends between faces are barely tested. No measured case had a halogen, a precursor or a large ligand, or was on Mo or a silicide.", "That check is of clean faces. Among spectators only two values were checked, water's binding among O on Ru and CO's barrier to burning among O on Rh (with 0.44 of a layer, against the measured 0.5), and the mean absolute error was 0.18 eV (20% of the mean size) in rev-vdW-DF2, 0.33 (37%) in r²SCAN+rVV10, 0.18 (21%) in optB88-vdW and 0.27 (30%) in RPBE. These are too few for a pass.", "A lower arrangement may exist. A fragment that is no step's reactant has seldom had such a start.", "Of 161 random states and tops on covered faces, a search twice as long from another seed found one lower by over 0.1 eV for 29 (18%), by 1.12 eV at most, and only a higher one for 25. It found one for 1 of the 2 that had none.", "In 14 random cases with no spin in the narrower cells, VASP's r²SCAN+rVV10 gave the saddles' heights over their two ends within 0.008 eV of this program's on average (1.0% of their mean size), and 0.04 eV at worst."], "outcome": "The top is a saddle that was converged on DFT's forces, with a negative curvature along its mode. DFT relaxations from its two sides gave the structures before and after it. Those could stop at 0.05 eV/Å, so either may be a shelf and no true minimum.", "top_above_the_reactants_eV": {"covered": {"rev-vdW-DF2": 0.55, "r²SCAN+rVV10": 0.62, "optB88-vdW": 0.65, "RPBE": 0.72, "range": "0.17 eV, 27% of their mean size (0.10 eV without RPBE)"}, "clean": {"rev-vdW-DF2": 0.74, "r²SCAN+rVV10": 0.8, "optB88-vdW": 0.78, "RPBE": 0.84}}, "top_above_the_free_molecule_eV": {"covered": {"rev-vdW-DF2": -0.06, "r²SCAN+rVV10": -0.12, "optB88-vdW": 0.0, "RPBE": 0.75, "range": "0.87 eV, 374% of their mean size (0.12 eV without RPBE)", "signs": "differ, but only by RPBE's"}, "clean": {"rev-vdW-DF2": -0.02, "r²SCAN+rVV10": -0.11, "optB88-vdW": 0.0, "RPBE": 0.72}}, "top_above_the_products_eV": {"covered": {"rev-vdW-DF2": 1.26, "r²SCAN+rVV10": 1.41, "optB88-vdW": 1.32, "RPBE": 1.11, "range": "0.30 eV, 24% of their mean size (0.15 eV without RPBE)"}, "clean": {"rev-vdW-DF2": 1.43, "r²SCAN+rVV10": 1.57, "optB88-vdW": 1.43, "RPBE": 1.3}}, "reaction_energy_eV": {"covered": {"rev-vdW-DF2": -0.7, "r²SCAN+rVV10": -0.79, "optB88-vdW": -0.67, "RPBE": -0.39, "range": "0.40 eV, 63% of their mean size (0.12 eV without RPBE)", "signs": "agree"}, "clean": {"rev-vdW-DF2": -0.69, "r²SCAN+rVV10": -0.77, "optB88-vdW": -0.65, "RPBE": -0.46}}, "rise_of_the_top_from_the_clean_face_eV": {"rev-vdW-DF2": -0.04, "r²SCAN+rVV10": -0.01, "optB88-vdW": 0.0, "RPBE": 0.03, "range": "0.07 eV, of values near zero (0.04 eV without RPBE)", "signs": "too near zero to tell"}, "rates": {"about": "By transition-state theory, at kT/h over the highest in free energy of the top and the two sides, with no tunnelling, diffusion or count of equivalent paths. Where two fragments meet, a constant is per site, and is to be multiplied by both coverages. The adsorbate's atoms vibrate harmonically on a rigid slab, with imaginary modes and those under 50 cm⁻¹ raised to that, which understates the entropy of what is loosely bound. They leave out the layer's own vibrations and the entropy of its arrangements.", "°C": [200, 300, 400], "forward": {"rev-vdW-DF2_zero_point_change_to_the_top_eV": -0.23, "rev-vdW-DF2_prefactor_over_the_top_at_300_°C_per_s": "2.0e+12", "log10_rate_constant_per_s": {"rev-vdW-DF2": [8.8, 9.4, 9.9], "r²SCAN+rVV10": [8.1, 8.8, 9.4], "optB88-vdW": [7.7, 8.6, 9.2], "RPBE": [7.0, 8.0, 8.7], "range": [1.8, 1.4, 1.2], "range_without_RPBE": [1.1, 0.8, 0.7]}}, "backward": {"rev-vdW-DF2_zero_point_change_to_the_top_eV": -0.1, "rev-vdW-DF2_prefactor_over_the_top_at_300_°C_per_s": "2.2e+13", "log10_rate_constant_per_s": {"rev-vdW-DF2": [1.0, 3.2, 4.8], "r²SCAN+rVV10": [-0.7, 1.8, 3.6], "optB88-vdW": [0.3, 2.6, 4.3], "RPBE": [2.5, 4.5, 5.9], "range": [3.2, 2.7, 2.3], "range_without_RPBE": [1.7, 1.4, 1.2]}}, "from_the_gas": {"about": "Of an ideal gas that is trapped at every collision, and then either leaves or takes this step, on 15 sites a nm². It assumes a free way to where the path begins, which may be a ready hole in the layer, so the real chance may be orders of magnitude lower.", "collisions_per_site_and_s_at_10_Pa": [14000.0, 13000.0, 12000.0], "log10_chance_per_collision_if_the_way_in_is_free": {"rev-vdW-DF2": [-1.3, -1.6, -1.8], "r²SCAN+rVV10": [-0.7, -1.1, -1.3], "optB88-vdW": [-1.9, -2.1, -2.2], "RPBE": [-9.9, -8.7, -7.9], "range": [9.2, 7.6, 6.6], "range_without_RPBE": [1.2, 1.0, 0.9]}}}, "in_rev-vdW-DF2": {"apart": {"CH3OH*": "O to 1 Ru", "CH3O*": "O to 3 Ru", "H*": "H to 3 Ru"}, "along_the_path": {"before": {"eV_against_the_top_on_the_structures_mesh": -0.52, "parting_O5–H6_Å": 0.99, "bonded": "O to 1 Ru"}, "top": {"eV_against_the_top_on_the_structures_mesh": 0.0, "parting_O5–H6_Å": 1.42, "bonded": "O to 1 Ru; H to 1 Ru"}, "after": {"eV_against_the_top_on_the_structures_mesh": -0.84, "parting_O5–H6_Å": 3.33, "bonded": "O to 1 Ru; H to 3 Ru"}}, "at_the_top": {"bonds_to_the_slab_Å": {"O5–Ru(s)": [2.17], "H6–Ru(s)": [1.86]}, "own_bonds_Å": {"C1–H2": 1.11, "C1–H3": 1.1, "C1–H4": 1.11, "C1–O5": 1.42}, "bader_charge_e": -0.4, "bader_charges_e": {"C1": 0.49, "H2": -0.01, "H3": -0.0, "H4": -0.01, "O5": -0.99, "H6": 0.12}, "work_function_eV": {"the_layer_alone": 3.68, "with_it": 3.65}, "wavenumbers_cm-1": "994i 82 92 183 211 235 327 582 869 1002 1114 1118 1396 1402 1413 2781 2870 2926", "to_the_nearest_spectators_Å": ["O5–H(l) 2.54", "O5–H(l) 2.60"], "structure_Å": "C1 0.00 0.00 2.45; H2 0.88 -0.68 2.39; H3 -0.31 0.09 3.51; H4 0.33 1.00 2.09; O5 -1.08 -0.49 1.69; H6 -1.62 0.58 0.92; Ru(s) -0.83 -0.66 -0.46; Ru(s) -2.16 1.71 -0.45; H(l) -1.87 -2.89 1.42; H(l) -3.63 -0.99 1.45"}}, "notes": ["Some of the clean face's values are from a cell of another width."], "doubts": ["The barrier to getting through the layer from the gas has no estimate here, and may be what limits this step."], "run_times": ["a search for a fragment's layers with the learned potential PET-MAD (260 atoms): 7,534 s on 16 vCPUs (AMD EPYC).", "anneals by molecular dynamics, and relaxations with a learned potential, and not DFT (140 atoms): 61 s on one shared H100.", "relaxations with a learned potential, and not DFT (140 atoms): 1 s on one shared H100.", "rev-vdW-DF2 relaxation of a slab in our DFT code, 5 runs (140 atoms): 214 to 499 s each on 16 vCPUs (AMD EPYC).", "rev-vdW-DF2 single point on a slab in our DFT code, with a search for lower electronic states, 3 runs (140 to 146 atoms): 154 to 3,172 s each on 16 vCPUs (AMD EPYC, Intel Xeon).", "a search for a fragment's poses with the learned potential PET-MAD (106 atoms): 218 s on 16 vCPUs (AMD EPYC).", "a search for a step's saddles with the learned potential PET-MAD, 2 runs (106 to 146 atoms): 910 to 1,960 s each on 16 vCPUs (AMD EPYC, Intel Xeon).", "a search for a fragment's poses among spectators with the learned potential PET-MAD (146 atoms): 580 s on 16 vCPUs (Intel Xeon).", "rev-vdW-DF2 search for a saddle and its ends in our DFT code, with the learned potential PET-MAD choosing the steps (146 atoms): 1,561 s on 16 vCPUs (AMD EPYC).", "r²SCAN+rVV10 single point on a slab in our DFT code, with a search for lower electronic states, 2 runs (140 to 146 atoms): 436 to 619 s each on 16 vCPUs (AMD EPYC).", "optB88-vdW single point on a slab in our DFT code, with a search for lower electronic states, 2 runs (140 to 146 atoms): 127 to 165 s each on 16 vCPUs (AMD EPYC).", "RPBE single point on a slab in our DFT code, with a search for lower electronic states, 2 runs (140 to 146 atoms): 89 to 106 s each on 16 vCPUs (AMD EPYC).", "rev-vdW-DF2 force constants of an adsorbate by finite differences in our DFT code (146 atoms): 1,285 s on 16 vCPUs (AMD EPYC)."]}